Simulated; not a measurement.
{"reaction": "Ti(NMe2)3(NC4H8) → Ti(NMe2)3 + NC4H8", "what": "Loss of NC4H8 from tris(dimethylamido)(pyrrolidino)titanium as a radical, in the gas", "ligands": {"NMe2": "dimethylamido", "NC4H8": "pyrrolidino"}, "about": "Each species is calculated as one uncharged molecule in vacuum, in its lowest form found, whatever its form in a real solid, liquid or vapour. Molecules are chosen to fill series, and some have never been made.", "series": ["Loss of NC4H8 from M(NMe2)3(NC4H8) as a radical, in the gas", "Loss of X from Ti(NMe2)3X as a radical, in the gas"], "method": {"program": "The DFT code, in Gaussian basis sets, with all electrons and scalar relativity (X2C).", "structures": "Shapes, conformers and spins were searched with the learned potential OrbMol-v2. The lowest few of each spin were then relaxed in PBE0-D3(BJ), which also gave the harmonic vibrations. That used x2c-TZVPPall on C and H, and the energies' basis on other atoms.", "energies": "Single points on those structures, each with a search for lower electronic states, in x2c-TZVPPall (quadruple zeta from K on) with added diffuse functions, and with no counterpoise correction. Open shells are unrestricted, and so is a singlet where that lowers it. Each species has the spin that is lowest in ωB97M-V, which is the main method. ωB97M(2) is a double hybrid. Its second-order term can fail badly for a partly filled d shell, above all in the first row.", "CCSD(T)": "On restricted Hartree–Fock orbitals, in x2c-TZVPPall, plus MP2's change on going to x2c-QZVPPall with added diffuse functions. Hf to Hg instead have cc-pwCVTZ-PP and cc-pwCVQZ-PP, with core potentials. The valence is correlated, with any shells just under it, and the rest is frozen. It isn't extrapolated to a complete basis.", "thermal_terms": "An ideal gas at 1 bar, of rigid rotors with PBE0-D3(BJ)'s unscaled harmonic vibrations. The entropy of modes under about 100 cm⁻¹ is damped by Grimme's formula. Only one conformer counts, so entropies and free energies of floppy molecules are rough. All the methods share these terms, and the spin–orbit shift.", "charges_and_bond_orders": "Intrinsic charges and spin populations come from the DFT code's own form of intrinsic atomic orbitals, and bond orders are Wiberg–Mayer indices in similar orbitals.", "spin_orbit_coupling": "Only degenerate radicals' first-order lowering is counted, from their PBE0 orbitals, or for a free atom from the DFT code's built-in PBE atom."}, "check_against_measurements": "This reaction counts as unchecked, as the check had too few cases like it. On 30 measured transition metals' bond enthalpies (nearly all to F, Cl or methyl, and none of them to Zr or Hf), ωB97M-V is off by a mean of 18 kJ/mol (4.8%), and passes the marks that were set beforehand.", "check_of_the_search": "Of 139 random reactions that were searched again, with 2.5 times the effort and other random starts, 0 of 263 species and 2 of 32 saddles came out over 4 kJ/mol lower. The largest fall in a barrier was 41 kJ/mol (13%). The reaction enthalpies moved by a mean of 0.1 kJ/mol (0.04%). That leaves out 1 whose repeat hadn't ended.", "doubts": ["Some of these results are doubtful; see the notes after them."], "products_less_reactants": {"enthalpy_at_298_K_kJ_per_mol": {"ωB97M-V": 312.0, "PBE0-D3(BJ)": 310.3, "r²SCAN-D4": 317.0, "ωB97M(2)": 339.0, "CCSD(T)": 347.5}, "agreement": "The 5 values agree on its sign. They span 37 kJ/mol, or 12% of ωB97M-V's.", "its_parts_kJ_per_mol": {"ωB97M-V electronic energy": 322.5, "spin–orbit shift": 0.0, "PBE0-D3(BJ) zero-point energy": -10.1, "heating to 298 K": -0.4}, "PBE0-D3(BJ)_entropy_at_298_K_J_per_mol_K": 177, "ωB97M-V_Gibbs_energy_at_1_bar_kJ_per_mol": {"298 K": 259, "500 K": 220, "700 K": 181}, "D3(BJ)_dispersion's_part_of_PBE0's_value_kJ_per_mol": 28.5}, "the_broken_bond_in_PBE0-D3(BJ)": {"ligand": "NC4H8", "distances_Å": {"Ti–N": 1.904}, "bond_order": 0.95, "relaxed_force_constant_N_per_m": 296, "ligand's_intrinsic_charge_e": -0.34, "ligand's_Bader_charge_e": -0.53, "electronic_energy_to_part_the_unrelaxed_fragments_kJ_per_mol": 365, "their_relaxation_afterwards_kJ_per_mol": {"the rest": -30, "the ligand": -15}}, "ceilings_on_the_rate": {"method": "A rough ceiling, as no path was searched: the equilibrium constant, times the rate at which the two products would rejoin if every collision of hard spheres 5 Å across did so, and at most kT/h. A barrier to rejoining, a change of spin or the need to line up makes the real rate lower, perhaps by powers of ten. It's the forward rate alone, in the high-pressure limit, so a small molecule at a reactor's pressure can be far slower, and a surface far faster. The rates aren't checked against measurements, and an error of 10 kJ/mol changes one 8-fold at 300 °C. The methods share their entropies, whose error can be tenfold too, and isn't in the spread.", "200 °C": {"log10_of_the_rate_per_s": {"ωB97M-V": -15.2, "PBE0-D3(BJ)": -15.0, "r²SCAN-D4": -15.7, "ωB97M(2)": -18.1, "CCSD(T)": -19.1}, "spread_across_methods_in_powers_of_ten": 4.1, "in_ωB97M-V": {"set_by": "the products' parting", "ΔH_kJ_per_mol": 310, "log10_of_the_prefactor_of_exp(−ΔH/RT)_per_s": 19.1}}, "300 °C": {"log10_of_the_rate_per_s": {"ωB97M-V": -9.1, "PBE0-D3(BJ)": -8.9, "r²SCAN-D4": -9.5, "ωB97M(2)": -11.6, "CCSD(T)": -12.3}, "spread_across_methods_in_powers_of_ten": 3.4, "in_ωB97M-V": {"set_by": "the products' parting", "ΔH_kJ_per_mol": 309, "log10_of_the_prefactor_of_exp(−ΔH/RT)_per_s": 19.1}}, "400 °C": {"log10_of_the_rate_per_s": {"ωB97M-V": -4.8, "PBE0-D3(BJ)": -4.7, "r²SCAN-D4": -5.2, "ωB97M(2)": -6.9, "CCSD(T)": -7.6}, "spread_across_methods_in_powers_of_ten": 2.9, "in_ωB97M-V": {"set_by": "the products' parting", "ΔH_kJ_per_mol": 308, "log10_of_the_prefactor_of_exp(−ΔH/RT)_per_s": 19.1}}}, "species": [{"species": "Ti(NMe2)3(NC4H8)", "name": "tris(dimethylamido)(pyrrolidino)titanium", "formula": "C10H26N4Ti", "spin": "singlet", "starts_relaxed": {"by the learned potential": 32, "by DFT, until clearly higher": 2}, "in_PBE0-D3(BJ)": {"bonds_to_the_centre": [{"ligand": "NMe2", "count": 3, "distances_Å": {"Ti–N": 1.902}, "bond_order": 0.96, "relaxed_force_constant_N_per_m": 304, "ligand's_intrinsic_charge_e": -0.33}, {"ligand": "NC4H8", "count": 1, "distances_Å": {"Ti–N": 1.904}, "bond_order": 0.95, "relaxed_force_constant_N_per_m": 296, "ligand's_intrinsic_charge_e": -0.34}], "angles_degrees": {"N–Ti–N": [108, 109, 110]}, "centre's_charge_e": {"intrinsic": 1.33, "Bader": 2.12}, "dipole_moment_D": 0.29, "highest_filled_level_eV": -5.76, "orbital_gap_eV": 5.33, "zero_point_energy_kJ_per_mol": 953.6, "entropy_at_298_K_J_per_mol_K": 640, "strongest_harmonic_infrared_bands_[cm⁻¹,km/mol]": [[601, 177], [992, 387], [1292, 166], [2963, 903], [2997, 296]], "atoms_Å": "Ti 0.000 0.000 0.000; C 2.526 1.231 0.743; N 1.159 1.000 1.130; C 0.825 1.624 2.382; H 3.232 0.816 1.479; H 2.749 2.305 0.653; H 2.741 0.765 -0.221; H -0.219 1.440 2.636; H 0.976 2.713 2.345; H 1.448 1.240 3.203; C -0.574 -2.785 -0.298; N 0.340 -1.844 0.297; C 1.367 -2.481 1.075; H -1.351 -2.266 -0.868; H -1.079 -3.401 0.461; H -0.062 -3.473 -0.987; H 1.976 -3.161 0.462; H 2.029 -1.734 1.513; H 0.942 -3.080 1.894; C 0.593 -0.418 -2.945; N 0.325 0.438 -1.823; C 0.348 1.837 -2.167; H 1.580 -0.211 -3.386; H 0.577 -1.465 -2.643; H -0.150 -0.284 -3.745; H 1.319 2.137 -2.588; H 0.168 2.458 -1.285; H -0.422 2.088 -2.911; C -3.863 -0.740 0.897; C -4.023 0.166 -0.339; C -2.821 1.117 -0.262; N -1.810 0.372 0.456; C -2.530 -0.295 1.523; H -4.690 -0.633 1.600; H -3.817 -1.790 0.606; H -4.972 0.703 -0.350; H -3.969 -0.424 -1.256; H -2.462 1.435 -1.241; H -3.101 2.023 0.300; H -2.725 0.407 2.350; H -1.950 -1.124 1.934"}}, {"species": "Ti(NMe2)3", "name": "tris(dimethylamido)titanium", "formula": "C6H18N3Ti", "spin": "doublet", "⟨S²⟩_in_ωB97M-V": 0.754, "starts_relaxed": {"by the learned potential": 32, "by DFT, until clearly higher": 1}, "in_PBE0-D3(BJ)": {"bonds_to_the_centre": [{"ligand": "NMe2", "count": 3, "distances_Å": {"Ti–N": 1.912}, "bond_order": 0.94, "relaxed_force_constant_N_per_m": 294, "ligand's_intrinsic_charge_e": -0.37}], "angles_degrees": {"N–Ti–N": [120]}, "centre's_charge_e": {"intrinsic": 1.12, "Bader": 1.73}, "centre's_intrinsic_spin_population": 1.11, "dipole_moment_D": 0.0, "highest_filled_level_eV": -4.65, "orbital_gap_eV": 4.0, "zero_point_energy_kJ_per_mol": 640.9, "entropy_at_298_K_J_per_mol_K": 517, "strongest_harmonic_infrared_bands_[cm⁻¹,km/mol]": [[599, 210], [991, 456], [1292, 172], [2966, 762], [3002, 274]], "atoms_Å": "Ti 0.000 0.000 0.000; C 2.470 1.646 0.042; N 1.031 1.610 0.056; C 0.455 2.928 0.118; H 2.889 0.636 0.031; H 2.859 2.181 -0.837; H 2.869 2.151 0.934; H 0.750 3.463 1.033; H -0.637 2.882 0.096; H 0.770 3.545 -0.736; C -2.789 -0.985 0.243; N -1.807 -0.005 0.630; C -2.342 0.972 1.542; H -2.372 -1.697 -0.473; H -3.659 -0.514 -0.237; H -3.162 -1.555 1.107; H -2.731 0.500 2.455; H -1.574 1.685 1.849; H -3.170 1.542 1.092; C 1.922 -1.640 -1.560; N 0.781 -1.607 -0.683; C 0.298 -2.927 -0.370; H 1.687 -2.147 -2.507; H 2.773 -2.170 -1.108; H 2.254 -0.629 -1.811; H -0.545 -2.882 0.324; H -0.036 -3.466 -1.269; H 1.077 -3.539 0.106"}}, {"species": "NC4H8", "name": "the neutral radical of the pyrrolidino ligand", "formula": "C4H8N", "smiles": "C1CC[N]C1", "spin": "doublet", "⟨S²⟩_in_ωB97M-V": 0.754}], "notes_on_the_results": {"doubts": ["ωB97M-V's reaction energy is 35 kJ/mol below CCSD(T)'s 358 (both electronic), so the main value is unsure."]}, "run_times": ["search over shapes, conformers and spins, with the learned potential OrbMol-v2, 3 runs (13 to 41 atoms): 18 to 769 s each on 4 vCPUs (AMD EPYC).", "PBE0-D3(BJ) relaxations and vibrations, in the DFT code, 2 runs (28 to 41 atoms): 239 to 754 s each on 16 vCPUs (AMD EPYC).", "single points in four functionals, with PBE0's charges and bond orders, in the DFT code, 2 runs (28 to 41 atoms): 211 to 355 s each on 16 vCPUs (AMD EPYC).", "PBE0-D3(BJ) relaxations and vibrations, in the DFT code (13 atoms): 39 s on 4 vCPUs (AMD EPYC).", "single points in four functionals, with PBE0's charges and bond orders, in the DFT code (13 atoms): 62 s on 4 vCPUs (AMD EPYC).", "CCSD(T) in a triple-zeta basis, and MP2 in a quadruple-zeta one, in the DFT code, 2 runs (28 to 41 atoms): 116 to 131 s each on one H200.", "CCSD(T) in a triple-zeta basis, and MP2 in a quadruple-zeta one, in the DFT code (13 atoms): 80 s on 16 vCPUs (AMD EPYC).", "PBE0-D3(BJ) single points of the two unrelaxed fragments, in the DFT code (28 atoms): 21 s on 16 vCPUs (AMD EPYC)."]}